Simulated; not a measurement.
{"formula": "SrCaZnIn", "space_group": "F-43m", "property": "surface energy and work function", "of": {"face": "(1 0 0)", "terminations": ["half a plane of SrCa, with ZnIn at 1.94 Å beneath it as cut", "half a plane of SrCa, with ZnIn at 1.94 Å beneath it as cut"]}, "method": {"name": "r²SCAN on a slab", "program": "dft", "known_error": "In our r²SCAN tests, work functions were 0.2 eV too low on average and up to 0.7 (37 faces of 16 crystals), and five elements' mean surface energies within 21% of measurement; compounds' are untested."}, "notes": ["The surface stress is rough: in our test on one face of a metal, it went from 0.8 to 1.9 N/m with the mesh and the thickness.", "The cut leaves half of one plane on each side, and a face that ends in a whole plane can have very different values.", "The slab's two sides end in the same planes, but their atoms may lie differently, so its energy and stress are their means, and any pair of numbers has one for each.", "The slab is bare and stoichiometric. A learned potential (PET-OMat) chose its cut and starting positions, from which r²SCAN relaxed it, with its middle held. A reconstruction may have been missed, and no other thickness was tried."], "caution": "Some of these results are doubtful; see the notes after them.", "structure": {"cell": {"a": 7.751}, "sites": [["Sr", "4a", 0, 0, 0], ["Ca", "4b", 0.5, 0.5, 0.5], ["Zn", "4c", 0.25, 0.25, 0.25], ["In", "4d", 0.75, 0.75, 0.75]], "relaxed_in": "r²SCAN", "starting_structure": "a calculated one from the Alexandria database", "slab": {"atoms": 32, "thickness_A": 15.5, "surface_cell": {"a": 5.48, "b": 10.96, "gamma": 90.0}}}, "values": {"mean_surface_energy_J_per_m2": 0.84, "work_function_eV": [2.5, 2.41], "mean_tensile_surface_stress_averaged_over_directions_N_per_m": 1.1, "outer_atoms_move_out_from_slab_middle_A": [{"Ca": -0.09, "Sr": -0.92}, {"Sr": -0.14, "Ca": -0.3}]}, "ground_state": {"method": "r²SCAN", "program": "dft", "energy_above_hull_meV_per_atom": 57, "magnetic_order": "none"}, "notes_on_the_results": {"notes": ["Relaxing forms new In–In bonds of 3.02 Å.", "It moves In atoms by up to 3.7 Å, so the values are of a face that has rearranged, and may no longer end as it was cut.", "The cut breaks 13.3 Sr–Ca (3.88 Å), 6.7 Ca–In (3.36 Å), 6.7 Ca–Zn (3.36 Å), 6.7 Sr–In (3.36 Å) and 6.7 Sr–Zn (3.36 Å) bonds per nm², for the two new faces together.", "Another cut of this face gives 0.89 J/m², as the mean of its two sides.", "Another cut of this face gives 0.9 J/m²."]}, "run_times": {"this_property": ["The learned potential PET-OMat, first guess at the structure, which DFT may not use (4 atoms): 7 s on 4 vCPUs (Intel Xeon).", "The learned potential PET-OMat, screening and relaxations of candidate slabs, 3 runs (at most 112 atoms): from 29 s (1 face) to 3.0 min (9 faces) on 16 vCPUs (AMD EPYC), summing to 4.0 min.", "r²SCAN relaxation in a fixed cell, 6 runs (cell with vacuum): from 14 s (12 atoms, 49 k-points, 5 steps) to 10 min (32 atoms, 28 k-points, 20 steps) on 16 vCPUs (Intel Xeon), summing to 15 min.", "r²SCAN single point, 5 runs: from 22 s (16 atoms, 100 k-points, cell with vacuum) to 69 s (32 atoms, 50 k-points, cell with vacuum) on 16 vCPUs, summing to 3.9 min.", "r²SCAN single point, 6 runs: from 47 s (12 atoms, 100 k-points, cell with vacuum) to 2.0 min (4 atoms, 1,680 k-points) on 4 vCPUs (Intel Xeon), summing to 7.6 min.", "Together these used 6.6 vCPU-hours.", "These runs were for 6 cuts of its faces together."]}}